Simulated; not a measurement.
{"formula": "MnCu3", "space_group": "Pm-3m", "property": "altermagnetism and spin splitting", "method": {"name": "r²SCAN", "program": "dft", "known_error": "Its classing of a given order agreed with a second analysis for all 137 antiferromagnets in our tests, so it is as sure as the calculated order and structure."}, "notes": ["The remaining notes are on the crystal's structure and ground state.", "r²SCAN can give a metal moments that are too large, or that the real one lacks, and can choose the wrong order."], "caution": "The crystal's structure or ground state is in some doubt; see the notes after the results.", "values": {"is_altermagnet": false, "largest_spin_moment_within_a_sphere_μB": 3.94}, "structure": {"cell": {"a": 3.673}, "sites": [["Mn", "1a", 0, 0, 0], ["Cu", "3c", 0, 0.5, 0.5]], "relaxed_in": "r²SCAN", "starting_structure": "an ordered model of a disordered alloy, made by putting other elements into a structure from the Materials Project or the Crystallography Open Database and relaxing it with the learned potential PET-OMat"}, "ground_state": {"method": "r²SCAN", "program": "dft", "energy_above_hull_meV_per_atom": 51, "magnetic_order": "antiferromagnetic"}, "notes_on_the_results": {"notes": ["In the calculated order, spins are opposed in 1/3 of the Mn–Mn pairs at 3.67 Å and in 2/3 at 5.20 Å. The real crystal's pattern can be another.", "It isn't an altermagnet, since a translation takes one spin's atoms to the other's, which makes the two spins' bands the same at every k-point. None of the orders that were searched is one.", "The remaining notes are on the crystal's structure and ground state.", "Another structure of this formula, one from the Materials Project in space group P6_3/mmc, lies 16 meV per atom below the crystal.", "In its magnetic order, a distortion strains the crystal by up to 1.4%, which is averaged out in the structure that is given."]}}